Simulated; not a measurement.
{"formula": "Ti5NbRh2", "space_group": "I4/mmm", "property": "electric field gradients and quadrupole couplings", "method": {"name": "r²SCAN", "program": "dft", "known_error": "In our tests on 74 crystals, none a known magnet or with a U, 83 quadrupole couplings lay typically 10% from the measured ones, but small ones can be far off, and in four salts with nearly degenerate d orbitals Fe's Mössbauer splittings were mostly 1.6 to 3 times too large."}, "notes": ["The gradients are for atoms at rest. Vzz is the tensor's principal value of largest size. A coupling is the size of eQVzz/h, for the isotope's tabulated quadrupole moment Q (Stone, IAEA, INDC(NDS)-0833, 2021). A site's number counts its element's sites in the structure's order.", "The remaining notes are on the crystal's structure and ground state.", "r²SCAN can give a metal moments that are too large, or that the real one lacks, and can choose the wrong order."], "caution": "Some of these results are doubtful; see the notes after them.", "values": {"sites": {"Ti1": {"Vzz_1e21_V_per_m2": -2.79, "asymmetry": 0.12, "isotope": "49Ti", "quadrupole_coupling_size_MHz": 16.6, "highest_NQR_line_MHz": 3.56}, "Ti2": {"Vzz_1e21_V_per_m2": 2.43, "asymmetry": 0.06, "isotope": "49Ti", "quadrupole_coupling_size_MHz": 14.5, "highest_NQR_line_MHz": 3.11}, "Nb": {"Vzz_1e21_V_per_m2": -4.53, "asymmetry": 0.09, "Vzz_axis": "along c", "isotope": "93Nb", "quadrupole_coupling_size_MHz": 35.1, "highest_NQR_line_MHz": 5.84}, "Rh": {"Vzz_1e21_V_per_m2": 9.2, "asymmetry": 0.32}}}, "structure": {"cell": {"a": 6.365, "c": 6.21}, "sites": [["Ti", "2a", 0, 0, 0], ["Ti", "8f", 0.25, 0.25, 0.25], ["Nb", "2b", 0, 0, 0.5], ["Rh", "4c", 0, 0.5, 0]], "relaxed_in": "r²SCAN", "starting_structure": "a calculated one from the Alexandria database"}, "ground_state": {"method": "r²SCAN", "program": "dft", "energy_above_hull_meV_per_atom": 68, "magnetic_order": "antiferromagnetic"}, "notes_on_the_results": {"notes": ["By Löwdin's projections, Nb's d orbitals hold 4.74 electrons, and dxy + dx²−y² − (dxz + dyz)/2 − dz² is +0.02, with z along the axis of Vzz. These counts move charge from anions to cations, so they compare only between sites with like neighbours, and to about 0.03 electron. A positive imbalance makes Vzz more positive, but uneven p orbitals, which aren't counted, often outweigh it.", "At Ti1, Ti2 and Rh, a coarser mesh of k-points may change the gradient by up to a quarter, or by 0.04 × 10²¹ V/m² where it is small.", "The gradients are those of the magnetic state, whose order, uneven filling of the orbitals or slight distortion can give a site a gradient or an asymmetry that the structure's symmetry forbids. Where it makes a site's atoms differ, the largest is given. Vzz runs from +2.04 to +2.43 at Ti2. An NQR line leaves out the hyperfine field of that order, which would split it.", "The remaining notes are on the crystal's structure and ground state.", "The crystal's relaxation began in space group I4mm with 8 atoms in the primitive cell, and ended within 0.03 Å of the higher symmetry of space group I4/mmm.", "In its magnetic order, a distortion strains the crystal by up to 0.5%, which is averaged out in the structure that is given."]}, "run_times": {"this_property": ["r²SCAN single point with electric field gradients, 2 runs (16 atoms, spin-polarised): 98 s (360 k-points) and 1.9 min (800 k-points) on 16 vCPUs.", "r²SCAN single point (16 atoms, 360 k-points, spin-polarised): 75 s on 16 vCPUs (AMD EPYC).", "Together these used 77 vCPU-minutes."]}}